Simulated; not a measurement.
{"conductor": "Ti (hcp)", "space_group": "P6_3/mmc (194)", "shape": "a free-standing wire along [0001]", "atoms_in_the_bare_cut's_repeat": "Ti24", "nominal_diameter_nm_at_r²SCAN's_lattice": 1.07, "series": ["The wires of Ti (hcp) along [0001]", "Conductors' bare wires of about 1.25 nm in diameter"], "about": "The ballistic conductance counts the channels that are open along the current, with the atoms at rest. It's the most that this perfect periodic structure could pass, with ideal contacts, and isn't a resistivity: a real line conducts far less once it's longer than a mean free path, and roughness can scatter its surface's states most.", "method": "Plane-wave PAW DFT in VASP, in r²SCAN, PBEsol and RPBE, at 450 eV, with the datasets Ti_pv, about 11 Å of vacuum and no dipole correction. The structure is r²SCAN's, and in PBEsol and RPBE it's scaled evenly to that method's own bulk volume, without being relaxed again. The self-consistent run, which gives the work function, has a Gaussian smearing of 0.06 eV, and k-points that span 60 Å or more. In its fixed potential we took the bands and their slopes at 36 k-points in r²SCAN, on a mesh that is 3 times as fine near the Fermi level. Our own script then continued each level linearly across its cell of that mesh, found the chemical potential at 300 K, and averaged the number of open channels over the electrons' energies. The bulk's values are calculated likewise, along the same direction. The nominal diameter and cross-section are those of a cylinder that holds the conductor's atoms at the bulk's mean volume for an atom. The excess energy is at 0 K, over as much of the bulk crystal as its atoms make. 1 fΩ m² is 10⁻¹⁵ Ω m², and one quantum is 77.5 µS.", "structure_found_by": "Of the round cuts of about this diameter through the crystal, we took the one that breaks the fewest bonds for its girth, by a count of bonds and not by DFT. It keeps r²SCAN's bulk lattice along its axis, in the shortest repeat. PBEsol relaxed all its atoms, both as cut and from a shaken start with no symmetry. The shaken one ended no lower, to within 8 meV, so r²SCAN then relaxed the other. Longer repeats and other packings weren't searched, so it needn't be the lowest form, and a real wire might reconstruct or break up. r²SCAN's relaxation has 0.1 eV of smearing, and k-points that span 80 Å or more. With those it also tried a start with parallel moments and one with mixed signs. The cell is 0.134 eV lower with moments, so it was relaxed again with them, and the other methods start from those. Each method's final run also started from larger moments, whose state is taken, with no further relaxation, if it's over 3 meV lower. r²SCAN was also searched again with its final run's settings, from parallel and mixed moments, and the lowest settled state is taken if it's over 3 meV lower, in that method alone and with no further relaxation. Another magnetic order may be lower still.", "tests": "Our sums gave free electrons' exact conductance within 1% in one, two and three dimensions, but they can miscount at a node or a small gap, usually upwards, unless the mesh there is very fine. Several metals' bulk conductances are within about 1% of those that a second code, our DFT code, gave by another method, and CoSi's and CuAl2's within 3%. A finer mesh moved most tested bulks' by at most about 1%. In six wires, of Cu, Ru, Mo, NiAl, CoSi and NbAs, a cutoff of 600 eV, 5 Å more vacuum or denser k-points in the self-consistent run moved r²SCAN's conductance by at most 1.3%, its excess energy by 0.2% and its work function by 0.09 eV (2%). Two other settings matter more. ", "lab_check": "The conductance hasn't been checked against measurements. The work functions missed our check, on 24 clean faces of ten elements, in films of 1.5 nm or more, against Derry, Kern and Worth's recommended values (as arXiv:1902.07811 quotes them). On average r²SCAN's were 0.28 eV (5.9%) off, PBEsol's 0.20 eV (4.2%) and RPBE's 0.41 eV (8.7%), mostly too low, where our mark was 5%. Their changes between faces were 38 to 43% off, against a mark of 35%, though about 89% had the right sign.", "doubts": ["Some of these results are doubtful; see the notes after them."], "results": {"r²SCAN": {"ballistic_conductance_along": {"[0001]": {"in_quanta_of_2e2_over_h": 5.04, "per_area_of_the_cross_section_per_fOhm_m2": 0.436, "the_bulk's_per_fOhm_m2": 0.686, "over_the_bulk's": 0.635, "quanta_with_the_chemical_potential_shifted_by_eV": {"-0.2": 5.92, "-0.1": 3.49, "+0.1": 6.23, "+0.2": 7.84}, "percent_in_the_up_spin": 50, "conductivity_over_the_bulk's_if_all_states_had_one_lifetime": 0.453}}, "density_of_states_at_the_chemical_potential_per_eV_and_atom_of_the_conductor": 0.818, "the_bulk's_density_of_states": 0.801, "work_function_eV": 3.45, "excess_energy_eV_per_atom": 0.861, "excess_energy_per_nominal_surface_J_m2": 2.13, "moments_in_the_atoms'_spheres_muB": {"least": -1.08, "most": 1.09, "sum": 0.03}}, "PBEsol": {"lengths_scaled_by": 0.9885, "ballistic_conductance_along": {"[0001]": {"in_quanta_of_2e2_over_h": 7.75, "per_area_of_the_cross_section_per_fOhm_m2": 0.686, "the_bulk's_per_fOhm_m2": 0.739, "over_the_bulk's": 0.928, "quanta_with_the_chemical_potential_shifted_by_eV": {"-0.2": 9.58, "-0.1": 8.53, "+0.1": 6.6, "+0.2": 10.1}, "conductivity_over_the_bulk's_if_all_states_had_one_lifetime": 0.839}}, "density_of_states_at_the_chemical_potential_per_eV_and_atom_of_the_conductor": 1.02, "the_bulk's_density_of_states": 0.924, "work_function_eV": 3.4, "excess_energy_eV_per_atom": 0.867, "excess_energy_per_nominal_surface_J_m2": 2.19, "moments_in_the_atoms'_spheres_muB": "none"}, "RPBE": {"lengths_scaled_by": 1.0106, "ballistic_conductance_along": {"[0001]": {"in_quanta_of_2e2_over_h": 6.82, "per_area_of_the_cross_section_per_fOhm_m2": 0.578, "the_bulk's_per_fOhm_m2": 0.69, "over_the_bulk's": 0.838, "quanta_with_the_chemical_potential_shifted_by_eV": {"-0.2": 9.99, "-0.1": 8.15, "+0.1": 5.5, "+0.2": 9.76}, "conductivity_over_the_bulk's_if_all_states_had_one_lifetime": 0.707}}, "density_of_states_at_the_chemical_potential_per_eV_and_atom_of_the_conductor": 1.03, "the_bulk's_density_of_states": 0.956, "work_function_eV": 3.24, "excess_energy_eV_per_atom": 0.76, "excess_energy_per_nominal_surface_J_m2": 1.84, "moments_in_the_atoms'_spheres_muB": "none"}}, "agreement_on_the_conductance_per_area": {"[0001]": {"range_across_methods_as_percent_of_their_mean": 44, "it_is": "below the bulk's in every method"}}, "inside_the_wire": {"about": "In r²SCAN. The shares of the conductance along [0001] weigh each state by its projections on the atoms' spheres, which favour d orbitals.", "a_bond_joins_atoms_of_the_ideal_cut_within_A": 3.45, "percent_of_the_bulk's_bonds_lost": 25, "mean_change_in_a_bond's_length_percent": -1.9, "widest_distance_across_between_nuclei_A": 8.7, "percent_of_atoms_that_lost_a_bond": 75, "percent_of_the_conductance_on_those": 80}, "structure_in_r²SCAN": {"repeat_A": [[4.6383, 0.0, 0.0]], "currents'_directions": {"[0001]": [1.0, 0.0, 0.0]}, "atoms_A": [["Ti", 3.479, 6.425, 7.847], ["Ti", 1.16, 3.586, 9.487], ["Ti", 1.16, 5.013, 6.985], ["Ti", 1.16, 6.439, 9.487], ["Ti", 3.479, 3.568, 7.844], ["Ti", 3.479, 5.003, 10.343], ["Ti", 3.479, 4.982, 5.344], ["Ti", 1.16, 7.859, 6.968], ["Ti", 1.16, 5.002, 11.987], ["Ti", 1.16, 2.157, 6.961], ["Ti", 3.479, 7.861, 10.36], ["Ti", 3.479, 2.14, 10.344], ["Ti", 3.479, 7.9, 5.449], ["Ti", 3.479, 9.231, 7.793], ["Ti", 3.479, 2.071, 5.448], ["Ti", 1.16, 2.076, 11.862], ["Ti", 1.16, 6.324, 4.505], ["Ti", 1.16, 0.776, 9.516], ["Ti", 1.16, 3.658, 4.505], ["Ti", 1.16, 9.242, 9.545], ["Ti", 1.16, 7.925, 11.877], ["Ti", 3.479, 0.767, 7.765], ["Ti", 3.479, 6.339, 12.816], ["Ti", 3.479, 3.657, 12.809]], "their_moments_muB": [-0.02, 0.02, -0.04, 0.0, 0.04, -0.01, 0.02, 0.15, 0.0, -0.1, 0.11, -0.13, 1.09, -0.79, -1.01, -1.07, -1.06, 0.76, 1.04, -0.73, 1.04, 0.69, -1.08, 1.09]}, "notes_on_the_results": {"doubts": ["It has moments in r²SCAN, unlike the bulk in these runs. r²SCAN tends to overestimate a metal's moments, so they may be too large or spurious.", "The methods differ by over half on the largest moment, which is part of their spread."]}, "run_times": ["r²SCAN relaxation of a bulk crystal, in VASP, 2 runs (2 atoms): 20 to 37 s each on 16 vCPUs (Intel Xeon).", "r²SCAN bands of a bulk crystal, in VASP (2 atoms): 178 s on 16 vCPUs (AMD EPYC).", "PBEsol relaxation of a bulk crystal, in VASP, 2 runs (2 atoms): 11 to 24 s each on 16 vCPUs (AMD EPYC, Intel Xeon).", "PBEsol bands of a bulk crystal, in VASP (2 atoms): 70 s on 16 vCPUs (AMD EPYC).", "RPBE relaxation of a bulk crystal, in VASP, 2 runs (2 atoms): 8 to 22 s each on 16 vCPUs (AMD EPYC, Intel Xeon).", "RPBE bands of a bulk crystal, in VASP (2 atoms): 111 s on 16 vCPUs (Intel Xeon).", "PBEsol relaxation of a wire, in VASP, 2 runs (24 atoms): 523 to 687 s each on 32 vCPUs (AMD EPYC, Intel Xeon).", "r²SCAN relaxation of a wire, in VASP, 2 runs (24 atoms): 755 to 2,702 s each on 32 vCPUs (AMD EPYC).", "r²SCAN single point of a wire, in VASP, 5 runs (24 atoms): 551 to 10,192 s each on 32 vCPUs (AMD EPYC, Intel Xeon).", "r²SCAN relaxation of a wire, in VASP, which ended unfinished, 2 runs (24 atoms): 3,859 to 4,352 s each on 32 vCPUs (AMD EPYC, Intel Xeon).", "r²SCAN bands of a wire, in VASP (24 atoms): 4,511 s on 32 vCPUs (AMD EPYC).", "r²SCAN single point of a bulk crystal, in VASP (2 atoms): 28 s on 16 vCPUs (Intel Xeon).", "PBEsol bands of a wire, in VASP (24 atoms): 1,630 s on 32 vCPUs (AMD EPYC).", "PBEsol single point of a wire, in VASP (24 atoms): 518 s on 32 vCPUs (Intel Xeon).", "PBEsol single point of a bulk crystal, in VASP (2 atoms): 15 s on 16 vCPUs (AMD EPYC).", "RPBE bands of a wire, in VASP (24 atoms): 2,549 s on 32 vCPUs (AMD EPYC).", "RPBE single point of a wire, in VASP (24 atoms): 896 s on 32 vCPUs (Intel Xeon).", "RPBE single point of a bulk crystal, in VASP (2 atoms): 11 s on 16 vCPUs (AMD EPYC)."]}